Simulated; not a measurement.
{"formula": "Ba3WO6", "space_group": "Fm-3m", "property": "spin–orbit splittings at the band edges", "method": {"name": "r²SCAN with spin–orbit coupling", "program": "dft", "known_error": "In our tests on 11 semiconductors with no atom heavier than tellurium, r²SCAN's split-off energies were typically 5% under the measured ones (in Carrier and Wei, arXiv:cond-mat/0403409), while its gaps are usually too narrow, and its spin splittings have had only one test against measurement (Sakano et al., arXiv:1205.3005)."}, "notes": ["The bands, and so the gap, were made self-consistent with spin–orbit coupling, with no atom moved.", "The crystal has an inversion, which with time reversal keeps every level twofold, so no band's spins are split.", "The remaining notes are on the crystal's structure and ground state.", "A real form can lie above another if it is made at high pressure or temperature. DFT can also misrank two forms, as r²SCAN puts rutile above anatase, and hcp Co above bcc.", "In a wide-gap oxide of Ti, V, Nb, Ta, Mo or W, the gap in r²SCAN is typically 0 to 15% below the measured edge of absorption, by our tests."], "structure": {"cell": {"a": 8.853}, "sites": [["Ba", "4a", 0, 0, 0], ["Ba", "8c", 0.25, 0.25, 0.25], ["W", "4b", 0.5, 0.5, 0.5], ["O", "24e", 0.2831, 0, 0]], "relaxed_in": "r²SCAN", "starting_structure": "a calculated one from the Materials Project"}, "values": {"r²SCAN_gap_without_the_coupling_eV": 3.14, "r²SCAN_gap_with_the_coupling_eV": 3.13, "valence_top_at": "Γ", "conduction_bottom_at": "X", "valence_spin_splitting_meV": 0, "valence_spin_splitting_coefficient_α_eV_Å": 0, "conduction_spin_splitting_meV": 0, "conduction_spin_splitting_coefficient_α_eV_Å": 0}, "ground_state": {"method": "r²SCAN", "program": "dft", "energy_above_hull_meV_per_atom": 106, "magnetic_order": "none"}, "notes_on_the_results": {"notes": ["Without the coupling, the valence edge at Γ is a threefold level. With it, the second pair of levels there lies under 1 meV lower than the first, and the third 17 meV lower. The closest fit to one threefold level has a split-off energy of 17 meV. That doesn't count as a value, since without the coupling another level lies only 246 meV beyond it, and may be among those pairs.", "Without the coupling, the conduction edge isn't a threefold level that lies clear of the other bands, so it gets no split-off energy.", "The remaining notes are on the crystal's structure and ground state.", "The crystal lies 106 meV per atom above another structure of this formula, one built by analogy with a form of Sr₃WO₆, in space group P1."]}, "run_times": {"this_property": ["r²SCAN+SOC single point with band energies (10 atoms, 4×4×4 k-mesh, with a search for the band edges): 20 s on 16 vCPUs (AMD EPYC)."]}}